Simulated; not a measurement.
{"formula": "MgIn2(BO3)2", "space_group": "P-1", "property": "elastic stiffness", "method": {"name": "r²SCAN, from the stresses under strains of about 1% with the atoms relaxed, at 0 K", "program": "dft", "known_error": "In our tests of r²SCAN on semiconductors and insulators without moments, the bulk modulus was typically 6% from the measured one (167 crystals), and the shear modulus 4%, mostly too high (57)."}, "notes": ["The constants are the independent ones, in Voigt's notation, with x along a and y in the plane of a and b.", "The first three moduli are a polycrystal's, as Hill's means of Reuss's and Voigt's bounds, and they give the sound speeds and the Debye temperature. The hydrostatic bulk modulus is a single crystal's, in the limit of zero pressure. The minimum conductivity is Cahill's estimate of what vibrations alone would carry in the same solid fully disordered, at high temperature, and isn't the crystal's.", "An elastically stable crystal can still have unstable vibrations.", "The remaining notes are on the crystal's structure and ground state.", "The gap in r²SCAN is typically 20 to 30% too narrow, by our tests."], "caution": "Some of these results are doubtful; see the notes after them.", "structure": {"cell": {"a": 5.047, "b": 5.239, "c": 6.018, "alpha": 65.94, "beta": 75.77, "gamma": 65.25}, "sites": [["Mg", "1a", 0, 0, 0], ["In", "2i", 0.2614, 0.6489, 0.6077], ["B", "2i", 0.2914, 0.2612, 0.216], ["O", "2i", 0.0895, 0.5386, 0.2183], ["O", "2i", 0.1544, 0.0554, 0.2628], ["O", "2i", 0.4127, 0.8261, 0.807]], "relaxed_in": "r²SCAN", "starting_structure": "a calculated one from the Alexandria database"}, "values": {"bulk_modulus_GPa": 93.1, "shear_modulus_GPa": 39.9, "young_modulus_GPa": 105, "poisson_ratio": 0.31, "elastically_stable": true, "elastic_constants_GPa": {"C11": 290, "C12": 79.2, "C13": 76.0, "C22": 174, "C23": 54.7, "C33": 93.5, "C44": 35.0, "C55": 27.2, "C66": 49.3, "C14": 15.3, "C15": -24.5, "C16": -10.9, "C24": -1.9, "C25": -16.5, "C26": -8.9, "C34": -2.8, "C35": -8.6, "C36": -6.8, "C45": -7.1, "C46": -11.0, "C56": 6.3}, "density_g_per_cm3": 4.7, "hydrostatic_bulk_modulus_GPa": 77.7, "bulk_modulus_bounds_GPa": [77.7, 109], "shear_modulus_bounds_GPa": [34.2, 45.5], "universal_anisotropy_index": 2.0, "bulk_over_shear_modulus": 2.34, "young_moduli_along_x_y_z_GPa": [206, 133, 64.7], "linear_compressibilities_along_x_y_z_per_TPa": [0.61, 3.29, 8.99], "longitudinal_sound_speed_km_per_s": 5.58, "transverse_sound_speed_km_per_s": 2.91, "mean_sound_speed_km_per_s": 3.26, "debye_temperature_K": 425, "minimum_lattice_thermal_conductivity_W_per_m_K": 1.2}, "ground_state": {"method": "r²SCAN", "program": "dft", "energy_above_hull_meV_per_atom": 104, "magnetic_order": "none"}, "notes_on_the_results": {"notes": ["The crystal is so anisotropic that its polycrystal's bulk modulus, and what follows from that, is only a rough guide."]}, "run_times": {"this_property": ["r²SCAN relaxation in a fixed cell for the elastic constants, 13 runs (11 atoms, 180 k-points): from 7 s (3 steps) to 29 s (6 steps) on 16 vCPUs, summing to 3.3 min."]}}